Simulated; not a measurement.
{"series": "The residual resistivity of Ru (hcp) with Si on sites of Ru", "what_changes": "their number", "about": "These values are gathered from the members' own records, and the series may have further members that aren't given here. A pair of members is compared in the methods that have both. The methods disagree on it if two put it in opposite orders, each by more than any stated margin, and it's otherwise too close to tell if one is within that margin. Signs are counted likewise. A percentage is null where the mean size is within the margin. Agreement between methods doesn't show that they're right.", "quantities": [{"quantity": "the residual resistivity, in µΩ·cm", "methods_and_checks": ["The Kubo–Greenwood formula on plane-wave DFT in VASP, with our own extrapolation from an added scattering rate η to none, in three random supercells of about 200 sites, with their atoms at rest after relaxations by a learned potential and then PBEsol. The cells' scatter leaves a value unsure by several per cent or more, in all the methods alike, so close members' order is unsure. We didn't calculate whether a crystal would hold so much disorder. We compared about 680 of our results with about 3 defects for each 100 sites, in PBEsol, with the dilute limit by another method and program, which they needn't match exactly. In hosts with ample carriers, about 530 defects with no spin gave a median of 0.99 times that limit, with four fifths between 0.78 and 1.22 times, and all between 0.3 and 2.5. Another 70 weak scatterers, whose limit is under 5 µΩ·cm, gave 0.8 to 2.3 times, and 34 that were run with spin 0.2 to 1.9. In semimetals and other hosts with few carriers, 46 gave 0.1 to 3.3 times. That leaves out the cases that we call unresolved and ten whose guests lay in another place, and no larger amount was compared. The functionals share these errors, so their spread is no bound on them. This method narrowly passed its lab check on crystals. r²SCAN (or PBEsol, for three with moments) was off by a factor of 1.32 on average, where our limit for passing is 1.35, against the measured residual resistivities of 21 crystals with 2 to 26% of vacancies or solutes. It gave 0.6 to 1.3 times the measured value, but 3.5 times for one nitride whose perfect crystal is unstable. It put in the right order all ten pairs that differ only in amount, and whose measured values differ by over 20%. None had interstitials or exchanged atoms, and none was of NiAl, TiN, Ru, Mo, Rh or Ir."], "members": [{"member": "3.1 for each 100 of all its sites", "r²SCAN": 22.8, "PBEsol": 23.0, "LDA": 22.5}, {"member": "6.2 for each 100 of all its sites", "r²SCAN": 48.1, "PBEsol": 48.2, "LDA": 47.5}, {"member": "12.0 for each 100 of all its sites", "r²SCAN": 74.1, "PBEsol": 73.3, "LDA": 72.6}], "agreement": {"margin": 2.0, "all methods": {"on_each_member's_sign": {"agree": 3, "disagree": 0}, "on_each_pair's_order": {"agree": 3, "disagree": 0}}, "PBEsol against r²SCAN": {"on_each_member's_sign": {"agree": 3, "disagree": 0}, "on_each_pair's_order": {"agree": 3, "disagree": 0}, "mean_difference": -0.167, "mean_absolute_difference_as_percent_of_the_mean_size": 0.8, "mean_absolute_difference_in_changes_between_members_as_percent_of_their_mean_size": 1.9}, "LDA against r²SCAN": {"on_each_member's_sign": {"agree": 3, "disagree": 0}, "on_each_pair's_order": {"agree": 3, "disagree": 0}, "mean_difference": -0.8, "mean_absolute_difference_as_percent_of_the_mean_size": 1.7, "mean_absolute_difference_in_changes_between_members_as_percent_of_their_mean_size": 2.3}}}]}